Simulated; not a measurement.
{"material": "amorphous Sr₀.₆Hf₀.₄O₁.₄ on SiGe", "family": "amorphous insulators on silicon, germanium and other cubic channels", "design": {"channel": "SiGe", "host": "Sr", "guest": "Hf", "share": 0.4, "nitrogen": 0}, "what": "one periodic stack of amorphous Sr₀.₆Hf₀.₄O₁.₄ and SiGe(001), with two interfaces", "formula": "Hf20Sr30Ge44O86Si44", "method": "A stack is periodic, with two abrupt interfaces on SiGe(001), and has no native oxide, interlayer, hydrogen or fixed charge. The insulator has just enough extra anions to take the electrons of the faces' cut bonds. The channel is an unstrained, ordered cell of eight atoms, and not a random alloy. The insulator was melted and quenched between the faces by the learned potential PET-MAD, with every mass set to 25 u, under restraints that keep the channel whole, its back bonds free of anions, the anions apart and the film unpolarised. Then r²SCAN relaxed it for up to about eight steps at one k-point, with the channel's inner planes held, and lined up the two sides by the potentials at their atoms. The insulator's edges are medians over 6 cells of the glass alone, which PET-MAD quenched and r²SCAN relaxed. They are from PBE0 with 1/ε∞ of exact exchange, in one snapshot of PET-MAD's zero-point and 300 K vibrations. The channel's edges are HSE06's at r²SCAN's lattice, with the valence edge raised as spin–orbit coupling raises r²SCAN's. The code is our DFT code, but for the channel's lattice and spin–orbit shift and the glass's ε∞, which are VASP's.", "check_against_measurements": {"summary": "This method failed its check, against internal photoemission from one group on 12 channels and photoemission from seven groups on silicon. Between channels, a change in the insulator's conduction edge over the channel's valence edge was 0.68 eV off (root mean square), where 0.5 was allowed and predicting no change gives 0.70. A change of insulator was 0.69 eV off for electrons, against 0.64, and 0.87 for holes, against 0.92. Without silica, both were about twice as far off as predicting no change. Against internal photoemission, the conduction edges of insulators other than silica lay 0.5 eV too low on silicon, on average, and 0.5 eV too high on germanium. Barriers for holes were 0.7 eV too high on average, and Al₂O₃'s and HfO₂'s on silicon 0.9 to 2.3 eV too high. Nine of the alloy channels weren't compared, SiGe among them. The channel's gap, which the barrier for electrons subtracts, is unchecked, as are the density, the permittivity and the bonds.", "properties": {}}, "caveats": ["The potential feels no long-range field, and it sets where the ions near the interface end up, and so the interface's dipole. Melting eight pairs again in r²SCAN moved their mean barriers by up to 0.7 eV, and the standard errors leave that out.", "A stack has a gap if r²SCAN gives it over 0.3 eV at its one k-point. The others are averaged in, and the mean is unsound if they are the majority.", "By our own rule, a cell is partly crystallised if its cations' strongest Bragg peak is over half a perfect crystal's. Glassy ones have 0.15 to 0.4 of it, and some lie between.", "The hybrid's gaps of these glasses can miss those of real films by about 2 eV either way. Silica's is 9.9 eV against a measured 8.9 (Afanas'ev and Stesmans, 2000)."], "this_stack": {"electron_barrier_ev": 1.938, "hole_barrier_ev": 2.751, "r2scan_gap_at_one_k_point_ev": 0.984}, "mean_of_all_stacks": {"electron_barrier_ev": 1.91, "hole_barrier_ev": 2.78, "percent_with_a_gap": 100.0}, "partly_crystallised": false, "strongest_bragg_peak_of_the_cations": 0.262, "mean_atom_of_the_channel_faces": {"bonds_to_insulator_anions": 2.0, "bonds_to_insulator_cations": 0.0, "bonds_along_the_face": 0.0, "share_with_under_four_bonds": 0.0}, "largest_force_left_ev_angstrom": 0.131, "quench_ps": 13.8, "structure_from_learned_potential": {"lattice_angstrom": [[11.106, 0.0, 0.0], [0.0, 11.106, 0.0], [0.0, 0.0, 34.474]], "sites_fractional": [["Si", 0.9872, 0.9821, 0.4043], ["Ge", 0.2814, 0.293, 0.3967], ["Si", 0.0258, 0.5198, 0.4073], ["Ge", 0.2561, 0.7225, 0.4048], ["Si", 0.5334, 0.0019, 0.4065], ["Ge", 0.7259, 0.2311, 0.4059], ["Si", 0.4865, 0.4987, 0.3998], ["Ge", 0.7637, 0.7835, 0.4112], ["Si", 0.1197, 0.386, 0.3607], ["Ge", 0.3914, 0.1217, 0.3666], ["Si", 0.127, 0.87, 0.3672], ["Ge", 0.3828, 0.6246, 0.3568], ["Si", 0.6177, 0.3735, 0.3642], ["Ge", 0.8798, 0.1252, 0.3645], ["Si", 0.6319, 0.8782, 0.362], ["Ge", 0.8799, 0.6303, 0.3697], ["Si", 0.0029, 0.2501, 0.3232], ["Ge", 0.2491, 0.0019, 0.3259], ["Si", 0.0038, 0.7493, 0.3248], ["Ge", 0.2462, 0.5031, 0.3198], ["Si", 0.5038, 0.2481, 0.3226], ["Ge", 0.752, 0.0049, 0.322], ["Si", 0.5087, 0.7548, 0.3217], ["Ge", 0.7495, 0.5032, 0.326], ["Si", 0.1223, 0.125, 0.2819], ["Ge", 0.3778, 0.375, 0.2819], ["Si", 0.1223, 0.625, 0.2819], ["Ge", 0.3778, 0.875, 0.2819], ["Si", 0.6223, 0.125, 0.2819], ["Ge", 0.8778, 0.375, 0.2819], ["Si", 0.6223, 0.625, 0.2819], ["Ge", 0.8778, 0.875, 0.2819], ["Si", 0.0027, 0.0, 0.2416], ["Ge", 0.2472, 0.25, 0.2416], ["Si", 0.0027, 0.5, 0.2416], ["Ge", 0.2472, 0.75, 0.2416], ["Si", 0.5027, 0.0, 0.2416], ["Ge", 0.7472, 0.25, 0.2416], ["Si", 0.5027, 0.5, 0.2416], ["Ge", 0.7472, 0.75, 0.2416], ["Si", 0.1223, 0.375, 0.2013], ["Ge", 0.3778, 0.125, 0.2013], ["Si", 0.1223, 0.875, 0.2013], ["Ge", 0.3778, 0.625, 0.2013], ["Si", 0.6223, 0.375, 0.2013], ["Ge", 0.8778, 0.125, 0.2013], ["Si", 0.6223, 0.875, 0.2013], ["Ge", 0.8778, 0.625, 0.2013], ["Si", 0.0027, 0.25, 0.1611], ["Ge", 0.2472, 0.0, 0.1611], ["Si", 0.0027, 0.75, 0.1611], ["Ge", 0.2472, 0.5, 0.1611], ["Si", 0.5027, 0.25, 0.1611], ["Ge", 0.7472, 0.0, 0.1611], ["Si", 0.5027, 0.75, 0.1611], ["Ge", 0.7472, 0.5, 0.1611], ["Si", 0.1223, 0.125, 0.1208], ["Ge", 0.3778, 0.375, 0.1208], ["Si", 0.1223, 0.625, 0.1208], ["Ge", 0.3778, 0.875, 0.1208], ["Si", 0.6223, 0.125, 0.1208], ["Ge", 0.8778, 0.375, 0.1208], ["Si", 0.6223, 0.625, 0.1208], ["Ge", 0.8778, 0.875, 0.1208], ["Si", 0.9997, 0.0025, 0.0806], ["Ge", 0.2488, 0.2475, 0.0812], ["Si", 0.0039, 0.4993, 0.0785], ["Ge", 0.2456, 0.7491, 0.0801], ["Si", 0.5034, 0.9975, 0.0794], ["Ge", 0.7505, 0.2463, 0.0791], ["Si", 0.5089, 0.4941, 0.0819], ["Ge", 0.7479, 0.7458, 0.0788], ["Si", 0.1236, 0.3666, 0.0398], ["Ge", 0.3775, 0.1237, 0.0406], ["Si", 0.1126, 0.8726, 0.0412], ["Ge", 0.3793, 0.6151, 0.0446], ["Si", 0.6234, 0.3685, 0.0396], ["Ge", 0.883, 0.1277, 0.0372], ["Si", 0.6156, 0.8665, 0.0378], ["Ge", 0.879, 0.621, 0.0365], ["Si", 0.0285, 0.2316, 0.9964], ["Ge", 0.2289, 0.0109, 0.0027], ["Si", 0.9763, 0.7729, 0.9989], ["Ge", 0.2739, 0.4749, 0.0023], ["Si", 0.4854, 0.2608, 0.0005], ["Ge", 0.7548, 0.9882, 0.999], ["Si", 0.5126, 0.7079, 0.0017], ["Ge", 0.7366, 0.5014, 0.9953], ["O", 0.0977, 0.577, 0.6237], ["O", 0.7782, 0.2722, 0.4515], ["O", 0.5658, 0.8877, 0.7999], ["O", 0.4398, 0.8354, 0.8759], ["O", 0.201, 0.5929, 0.729], ["O", 0.258, 0.7493, 0.5755], ["Hf", 0.8651, 0.7766, 0.7659], ["O", 0.7143, 0.7572, 0.7323], ["O", 0.7104, 0.0151, 0.9499], ["O", 0.9608, 0.6609, 0.7315], ["O", 0.6508, 0.0228, 0.8703], ["Sr", 0.2925, 0.7523, 0.8247], ["O", 0.2946, 0.0444, 0.4936], ["O", 0.365, 0.5396, 0.8087], ["O", 0.8403, 0.2437, 0.5389], ["O", 0.038, 0.1074, 0.519], ["O", 0.9987, 0.8327, 0.6646], ["O", 0.8468, 0.4938, 0.6302], ["O", 0.6259, 0.1049, 0.425], ["Sr", 0.0183, 0.1587, 0.7337], ["O", 0.9518, 0.1425, 0.5976], ["Sr", 0.2634, 0.9596, 0.5574], ["O", 0.6109, 0.6068, 0.9876], ["O", 0.7066, 0.3886, 0.8248], ["O", 0.5509, 0.5903, 0.4289], ["O", 0.4439, 0.0977, 0.8955], ["O", 0.2895, 0.9931, 0.828], ["O", 0.8785, 0.9556, 0.7729], ["O", 0.8006, 0.6653, 0.8054], ["Sr", 0.0428, 0.4926, 0.9296], ["Hf", 0.8782, 0.3845, 0.8086], ["O", 0.9796, 0.3007, 0.9597], ["Hf", 0.309, 0.3451, 0.5584], ["O", 0.1274, 0.6383, 0.8722], ["Sr", 0.6446, 0.4682, 0.5993], ["Hf", 0.5169, 0.8117, 0.7481], ["O", 0.3689, 0.4343, 0.6936], ["Hf", 0.7808, 0.1164, 0.576], ["O", 0.2605, 0.7702, 0.6609], ["O", 0.8631, 0.4138, 0.7519], ["Sr", 0.8293, 0.4368, 0.4965], ["Hf", 0.9627, 0.991, 0.637], ["O", 0.1614, 0.3254, 0.8917], ["O", 0.1818, 0.0344, 0.7225], ["Sr", 0.7142, 0.0869, 0.7982], ["O", 0.6655, 0.2194, 0.716], ["Sr", 0.7492, 0.7903, 0.5589], ["O", 0.9382, 0.2185, 0.8123], ["Hf", 0.525, 0.3262, 0.7], ["O", 0.9036, 0.0979, 0.6785], ["Sr", 0.4955, 0.3476, 0.8256], ["O", 0.1726, 0.2831, 0.5925], ["Hf", 0.1649, 0.1416, 0.4784], ["O", 0.0007, 0.4305, 0.5477], ["Sr", 0.9719, 0.2265, 0.889], ["O", 0.4911, 0.9186, 0.4421], ["Sr", 0.6707, 0.5339, 0.7549], ["O", 0.2464, 0.5418, 0.9568], ["O", 0.0153, 0.5096, 0.8027], ["O", 0.1414, 0.6096, 0.4167], ["O", 0.4596, 0.1851, 0.6669], ["O", 0.2805, 0.9548, 0.9579], ["O", 0.3923, 0.3667, 0.9845], ["Hf", 0.9669, 0.6547, 0.8435], ["O", 0.8989, 0.4679, 0.8671], ["Hf", 0.619, 0.1626, 0.9101], ["O", 0.7209, 0.0094, 0.5343], ["Sr", 0.4928, 0.9284, 0.94], ["Hf", 0.4788, 0.1924, 0.6077], ["O", 0.5565, 0.3324, 0.8956], ["O", 0.5471, 0.1856, 0.9663], ["O", 0.6118, 0.5668, 0.8822], ["Sr", 0.1953, 0.3983, 0.6525], ["Sr", 0.5075, 0.0401, 0.5033], ["O", 0.4081, 0.365, 0.6088], ["Sr", 0.234, 0.1288, 0.91], ["O", 0.6293, 0.4501, 0.6769], ["O", 0.6946, 0.7703, 0.4576], ["O", 0.8772, 0.9016, 0.4244], ["O", 0.8723, 0.8734, 0.9875], ["Hf", 0.4134, 0.6708, 0.5521], ["O", 0.4805, 0.6365, 0.7344], ["Hf", 0.3455, 0.5001, 0.751], ["Sr", 0.3563, 0.0575, 0.7607], ["Sr", 0.8306, 0.3306, 0.6805], ["O", 0.3177, 0.5129, 0.5394], ["O", 0.5045, 0.9358, 0.7081], ["O", 0.5207, 0.6499, 0.597], ["Sr", 0.3162, 0.9873, 0.6636], ["O", 0.7884, 0.573, 0.5547], ["Sr", 0.4293, 0.626, 0.6633], ["Hf", 0.0565, 0.4917, 0.743], ["O", 0.5028, 0.1377, 0.8093], ["Hf", 0.5109, 0.7317, 0.4677], ["O", 0.4387, 0.7341, 0.9624], ["O", 0.4361, 0.2203, 0.5488], ["Hf", 0.1347, 0.7568, 0.6195], ["O", 0.7634, 0.4683, 0.9461], ["O", 0.5238, 0.6113, 0.509], ["O", 0.1848, 0.2887, 0.5167], ["Hf", 0.7226, 0.4309, 0.8881], ["O", 0.3443, 0.8306, 0.762], ["O", 0.1296, 0.9514, 0.6139], ["Sr", 0.6686, 0.046, 0.6774], ["O", 0.3794, 0.4128, 0.4186], ["O", 0.7973, 0.9621, 0.6133], ["O", 0.0303, 0.7758, 0.8047], ["Hf", 0.4642, 0.9986, 0.846], ["Hf", 0.0306, 0.2524, 0.5553], ["O", 0.9908, 0.4691, 0.4491], ["O", 0.4957, 0.3819, 0.7556], ["O", 0.4584, 0.8269, 0.5217], ["Sr", 0.2157, 0.4824, 0.4745], ["Sr", 0.1514, 0.8032, 0.7224], ["O", 0.047, 0.0556, 0.4401], ["Sr", 0.2315, 0.7509, 0.9311], ["O", 0.1293, 0.1295, 0.983], ["O", 0.8647, 0.7487, 0.878], ["O", 0.0349, 0.7273, 0.9592], ["Sr", 0.8558, 0.6792, 0.6709], ["O", 0.2001, 0.3895, 0.7664], ["O", 0.0462, 0.0273, 0.8868], ["O", 0.2113, 0.2719, 0.4416], ["O", 0.3318, 0.711, 0.4502], ["O", 0.6596, 0.2035, 0.609], ["Sr", 0.0599, 0.9908, 0.82], ["Sr", 0.1904, 0.4405, 0.8366], ["Sr", 0.8481, 0.0833, 0.4802], ["Sr", 0.8928, 0.9149, 0.9163], ["O", 0.9527, 0.7367, 0.59], ["O", 0.4159, 0.0303, 0.6031], ["Sr", 0.6551, 0.7566, 0.854], ["Hf", 0.9431, 0.5551, 0.5862], ["O", 0.0405, 0.3699, 0.7008], ["Sr", 0.4694, 0.5134, 0.9308], ["O", 0.7676, 0.2478, 0.897]]}, "structure_after_r2scan": {"lattice_angstrom": [[11.106, 0.0, 0.0], [0.0, 11.106, 0.0], [0.0, 0.0, 34.474]], "sites_fractional": [["Si", 0.9849, 0.9851, 0.4038], ["Ge", 0.2789, 0.2956, 0.3955], ["Si", 0.0242, 0.5215, 0.4056], ["Ge", 0.2522, 0.726, 0.4025], ["Si", 0.5312, 0.0063, 0.4049], ["Ge", 0.7273, 0.2323, 0.4049], ["Si", 0.4857, 0.4998, 0.398], ["Ge", 0.7618, 0.7881, 0.4096], ["Si", 0.1187, 0.3861, 0.3599], ["Ge", 0.3877, 0.1249, 0.3667], ["Si", 0.1251, 0.8729, 0.3667], ["Ge", 0.3811, 0.6272, 0.3559], ["Si", 0.6193, 0.3735, 0.3638], ["Ge", 0.8795, 0.127, 0.3638], ["Si", 0.6294, 0.8797, 0.3612], ["Ge", 0.8764, 0.6327, 0.3696], ["Si", 0.0028, 0.2507, 0.3223], ["Ge", 0.2489, 0.0023, 0.3252], ["Si", 0.0027, 0.7497, 0.3246], ["Ge", 0.2458, 0.503, 0.3191], ["Si", 0.5036, 0.2484, 0.3224], ["Ge", 0.752, 0.0048, 0.3214], ["Si", 0.5083, 0.7554, 0.3208], ["Ge", 0.7498, 0.5033, 0.3254], ["Si", 0.1223, 0.125, 0.2819], ["Ge", 0.3778, 0.375, 0.2819], ["Si", 0.1223, 0.625, 0.2819], ["Ge", 0.3778, 0.875, 0.2819], ["Si", 0.6223, 0.125, 0.2819], ["Ge", 0.8778, 0.375, 0.2819], ["Si", 0.6223, 0.625, 0.2819], ["Ge", 0.8778, 0.875, 0.2819], ["Si", 0.0027, 0.0, 0.2416], ["Ge", 0.2472, 0.25, 0.2416], ["Si", 0.0027, 0.5, 0.2416], ["Ge", 0.2472, 0.75, 0.2416], ["Si", 0.5027, 0.0, 0.2416], ["Ge", 0.7472, 0.25, 0.2416], ["Si", 0.5027, 0.5, 0.2416], ["Ge", 0.7472, 0.75, 0.2416], ["Si", 0.1223, 0.375, 0.2013], ["Ge", 0.3778, 0.125, 0.2013], ["Si", 0.1223, 0.875, 0.2013], ["Ge", 0.3778, 0.625, 0.2013], ["Si", 0.6223, 0.375, 0.2013], ["Ge", 0.8778, 0.125, 0.2013], ["Si", 0.6223, 0.875, 0.2013], ["Ge", 0.8778, 0.625, 0.2013], ["Si", 0.0027, 0.25, 0.1611], ["Ge", 0.2472, 0.0, 0.1611], ["Si", 0.0027, 0.75, 0.1611], ["Ge", 0.2472, 0.5, 0.1611], ["Si", 0.5027, 0.25, 0.1611], ["Ge", 0.7472, 0.0, 0.1611], ["Si", 0.5027, 0.75, 0.1611], ["Ge", 0.7472, 0.5, 0.1611], ["Si", 0.1223, 0.125, 0.1208], ["Ge", 0.3778, 0.375, 0.1208], ["Si", 0.1223, 0.625, 0.1208], ["Ge", 0.3778, 0.875, 0.1208], ["Si", 0.6223, 0.125, 0.1208], ["Ge", 0.8778, 0.375, 0.1208], ["Si", 0.6223, 0.625, 0.1208], ["Ge", 0.8778, 0.875, 0.1208], ["Si", 0.999, 0.0028, 0.0806], ["Ge", 0.2485, 0.2482, 0.0815], ["Si", 0.0029, 0.4999, 0.0786], ["Ge", 0.2456, 0.75, 0.0804], ["Si", 0.5021, 0.9973, 0.0795], ["Ge", 0.7503, 0.2472, 0.0796], ["Si", 0.5076, 0.4953, 0.0821], ["Ge", 0.7484, 0.7447, 0.0784], ["Si", 0.124, 0.3687, 0.0402], ["Ge", 0.3755, 0.1235, 0.0404], ["Si", 0.1128, 0.8728, 0.041], ["Ge", 0.3789, 0.6168, 0.0445], ["Si", 0.6218, 0.3683, 0.04], ["Ge", 0.882, 0.1291, 0.0373], ["Si", 0.6151, 0.8664, 0.0378], ["Ge", 0.8788, 0.6192, 0.035], ["Si", 0.0268, 0.2353, 0.9971], ["Ge", 0.2247, 0.0135, 0.0023], ["Si", 0.9772, 0.7742, 0.9984], ["Ge", 0.2741, 0.4761, 0.0023], ["Si", 0.4833, 0.2621, 0.0013], ["Ge", 0.7559, 0.9876, 0.0001], ["Si", 0.5133, 0.7076, 0.0015], ["Ge", 0.7318, 0.4978, 0.9947], ["O", 0.0914, 0.5957, 0.6199], ["O", 0.7786, 0.2737, 0.4506], ["O", 0.5392, 0.8707, 0.8046], ["O", 0.415, 0.8372, 0.8792], ["O", 0.1935, 0.6162, 0.7368], ["O", 0.2495, 0.7724, 0.5737], ["Hf", 0.8526, 0.7839, 0.7688], ["O", 0.7033, 0.7648, 0.7342], ["O", 0.7125, 0.0211, 0.9512], ["O", 0.95, 0.6787, 0.7307], ["O", 0.6403, 0.0036, 0.8749], ["Sr", 0.2866, 0.7528, 0.8217], ["O", 0.2897, 0.054, 0.4922], ["O", 0.3569, 0.5342, 0.8087], ["O", 0.8376, 0.2462, 0.5368], ["O", 0.039, 0.1121, 0.5201], ["O", 0.992, 0.8504, 0.6639], ["O", 0.8351, 0.5221, 0.6295], ["O", 0.627, 0.1069, 0.4227], ["Sr", 0.0408, 0.2048, 0.7337], ["O", 0.9454, 0.1602, 0.5984], ["Sr", 0.2469, 0.9858, 0.5579], ["O", 0.6116, 0.6081, 0.9862], ["O", 0.7001, 0.3923, 0.8225], ["O", 0.5464, 0.5914, 0.4278], ["O", 0.4409, 0.1009, 0.8962], ["O", 0.2843, 0.0049, 0.828], ["O", 0.8553, 0.9568, 0.7821], ["O", 0.794, 0.6654, 0.8068], ["Sr", 0.0464, 0.4984, 0.9297], ["Hf", 0.874, 0.3943, 0.8083], ["O", 0.975, 0.3058, 0.9607], ["Hf", 0.3012, 0.358, 0.557], ["O", 0.1231, 0.6377, 0.8718], ["Sr", 0.6351, 0.4838, 0.5974], ["Hf", 0.5072, 0.8179, 0.7494], ["O", 0.3537, 0.4548, 0.6919], ["Hf", 0.775, 0.1263, 0.5767], ["O", 0.2509, 0.7822, 0.66], ["O", 0.8605, 0.4254, 0.7514], ["Sr", 0.8268, 0.4424, 0.4955], ["Hf", 0.9594, 0.0153, 0.6398], ["O", 0.1578, 0.3285, 0.8921], ["O", 0.1836, 0.0539, 0.7225], ["Sr", 0.729, 0.1047, 0.8153], ["O", 0.66, 0.2521, 0.7089], ["Sr", 0.7134, 0.7919, 0.5539], ["O", 0.9413, 0.2317, 0.8115], ["Hf", 0.5125, 0.3453, 0.6959], ["O", 0.9117, 0.1243, 0.682], ["Sr", 0.4896, 0.3469, 0.8244], ["O", 0.1684, 0.2917, 0.5913], ["Hf", 0.1592, 0.1498, 0.4777], ["O", 0.9899, 0.441, 0.549], ["Sr", 0.9654, 0.2348, 0.8917], ["O", 0.4878, 0.9242, 0.4406], ["Sr", 0.6607, 0.5383, 0.7555], ["O", 0.2464, 0.5431, 0.9568], ["O", 0.0095, 0.5205, 0.8026], ["O", 0.1403, 0.6111, 0.414], ["O", 0.4497, 0.1996, 0.6648], ["O", 0.2772, 0.9588, 0.9575], ["O", 0.3901, 0.3665, 0.9845], ["Hf", 0.9631, 0.6601, 0.8442], ["O", 0.8929, 0.4673, 0.8671], ["Hf", 0.6128, 0.1596, 0.9106], ["O", 0.7149, 0.0165, 0.5356], ["Sr", 0.4909, 0.9308, 0.9416], ["Hf", 0.4718, 0.2056, 0.6056], ["O", 0.5529, 0.3314, 0.896], ["O", 0.5461, 0.1895, 0.9665], ["O", 0.6064, 0.5638, 0.8809], ["Sr", 0.1866, 0.4211, 0.6486], ["Sr", 0.5016, 0.0478, 0.5026], ["O", 0.4023, 0.3795, 0.6067], ["Sr", 0.2296, 0.1296, 0.9093], ["O", 0.6089, 0.4777, 0.6731], ["O", 0.6916, 0.7717, 0.4557], ["O", 0.8753, 0.9038, 0.4233], ["O", 0.8717, 0.8734, 0.9874], ["Hf", 0.4027, 0.6878, 0.5506], ["O", 0.4695, 0.6438, 0.7363], ["Hf", 0.333, 0.5048, 0.7505], ["Sr", 0.3597, 0.068, 0.761], ["Sr", 0.8268, 0.3528, 0.678], ["O", 0.3072, 0.5277, 0.539], ["O", 0.5037, 0.9476, 0.71], ["O", 0.5147, 0.6701, 0.5943], ["Sr", 0.3154, 0.0002, 0.6635], ["O", 0.7793, 0.584, 0.552], ["Sr", 0.4269, 0.6424, 0.6635], ["Hf", 0.0446, 0.5149, 0.7425], ["O", 0.5104, 0.1335, 0.812], ["Hf", 0.507, 0.7354, 0.4655], ["O", 0.4397, 0.7358, 0.9622], ["O", 0.4258, 0.2319, 0.5469], ["Hf", 0.1249, 0.7761, 0.6184], ["O", 0.7506, 0.4563, 0.9453], ["O", 0.5118, 0.6182, 0.5078], ["O", 0.1761, 0.3015, 0.5151], ["Hf", 0.7142, 0.4276, 0.8864], ["O", 0.3336, 0.8456, 0.7597], ["O", 0.1244, 0.9721, 0.6152], ["Sr", 0.6684, 0.0629, 0.6814], ["O", 0.3783, 0.4138, 0.4166], ["O", 0.7892, 0.9886, 0.6193], ["O", 0.0228, 0.7826, 0.8056], ["Hf", 0.4557, 0.9941, 0.8474], ["Hf", 0.0242, 0.2633, 0.5546], ["O", 0.9902, 0.474, 0.448], ["O", 0.4816, 0.383, 0.753], ["O", 0.4664, 0.8358, 0.52], ["Sr", 0.2167, 0.49, 0.4722], ["Sr", 0.1424, 0.8223, 0.7216], ["O", 0.0436, 0.0585, 0.4399], ["Sr", 0.2366, 0.7555, 0.9288], ["O", 0.1254, 0.1326, 0.9824], ["O", 0.8603, 0.7494, 0.8796], ["O", 0.036, 0.7323, 0.9581], ["Sr", 0.8393, 0.7061, 0.6705], ["O", 0.1847, 0.3924, 0.7627], ["O", 0.0374, 0.0362, 0.8854], ["O", 0.2075, 0.2782, 0.4404], ["O", 0.3272, 0.7171, 0.4481], ["O", 0.6516, 0.2244, 0.605], ["Sr", 0.0551, 0.0007, 0.8188], ["Sr", 0.1809, 0.4391, 0.8356], ["Sr", 0.8453, 0.0865, 0.4814], ["Sr", 0.8923, 0.9163, 0.917], ["O", 0.9424, 0.756, 0.5882], ["O", 0.41, 0.0433, 0.6013], ["Sr", 0.6504, 0.7582, 0.8569], ["Hf", 0.9326, 0.5758, 0.585], ["O", 0.0339, 0.4053, 0.697], ["Sr", 0.467, 0.511, 0.9311], ["O", 0.7558, 0.2332, 0.8852]]}, "definitions": "The barrier for holes is the channel's valence edge less the insulator's, and that for electrons is the insulator's conduction edge less the channel's. By our own rule, the glass's valence edge passes over one filled level for every 20 anions, which in oxides usually puts it 0.2 to 0.7 eV under the highest, and with nitrogen can put it further. Its conduction edge passes over up to as many empty levels that are spread over fewer than ten atoms.", "run_times": ["r²SCAN and HSE06 on the channel's crystal in our DFT code (8 atoms): 40 s on 16 vCPUs (AMD EPYC).", "melt, quench and vibrations of the glass with PET-MAD, 6 runs (101 atoms): 1,459 to 1,551 s each on 4 vCPUs (AMD EPYC).", "r²SCAN relaxation of the glass in our DFT code, 6 runs (101 atoms): 190 to 636 s each on 16 vCPUs (AMD EPYC, Intel Xeon).", "levels of the glass in our DFT code, once with HSE06 and twice with dielectric-dependent PBE0, 6 runs (101 atoms): 449 to 887 s each on 16 vCPUs (AMD EPYC, Intel Xeon).", "melt and quench of the insulator on the channel with PET-MAD, 10 runs (224 atoms): 531 to 1,020 s each on 16 vCPUs (AMD EPYC, Intel Xeon).", "r²SCAN relaxation of the stack in our DFT code, 10 runs (224 atoms): 263 to 1,300 s each on 16 vCPUs (AMD EPYC, Intel Xeon)."]}